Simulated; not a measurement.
{"formula": "Lu2CdS4", "space_group": "Fd-3m", "property": "lattice thermal conductivity", "of": {"temperature_K": 300}, "method": {"name": "the phonons' Boltzmann equation with three-phonon, four-phonon and isotope scattering, and wave-like tunnelling between branches, on forces from r²SCAN", "program": "The DFT code, phono3py 4.13 and FourPhonon 1.3, with our own scripts for the force constants", "known_error": "In our test of r²SCAN near 300 K on 44 crystals that are bonded in three dimensions, it lay typically 13% above single crystals' measured values and 50% above polycrystals', and one in ten was off by a factor of 2."}, "notes": ["The conductivity is a mean over directions, for the perfect lattice as it is at 0 K, whether or not that survives to this temperature.", "The force constants were fitted to the forces in 44 randomly displaced supercells, with Born charges found by perturbation theory with r²SCAN.", "The strongest bonds set the cubic forces' share, which says little of a loosely held atom.", "The carriers' medians are weighted by the heat that each mode carries, and that of the free path needn't be the product of the other two. These medians follow whichever modes still carry the heat, so more scattering can raise them.", "Branches are counted from the lowest at each wavevector.", "The phonons' mesh has 729 wavevectors, and a listed mode's share of the heat is that of all its equivalent wavevectors together. The modes nearest Γ also stand for the longer waves that the mesh misses, so their shares, and those of the lowest frequencies, depend on the mesh.", "Tunnelling between branches is in the conductivity, and is left out of the shares of the heat and of the medians.", "Wavevectors q are in the reciprocal axes of the conventional cell.", "The remaining notes are on the crystal's structure and ground state.", "The gap in r²SCAN is typically 20 to 30% too narrow, by our tests."], "caution": "The crystal's structure or ground state is in some doubt; see the notes after the results.", "values": {"conductivity_W_per_m_K": 7.3, "isotopically_pure_conductivity_W_per_m_K": 7.4, "conductivity_in_100_nm_grains_W_per_m_K": 2.9, "frequency_below_which_heat_is_carried_in_100_nm_grains_cm-1": {"50%": 46, "90%": 114}, "percent_of_heat_by_the_lowest_three_branches_in_100_nm_grains": 58, "lattice_thermal_diffusivity_mm2_per_s": 4.6, "isochoric_heat_capacity_MJ_per_m3_K": 1.59, "heat_carriers": {"median_free_path_nm": 160, "median_speed_km_per_s": 2.1, "median_lifetime_ps": 71, "percent_of_heat_capacity_that_carries_half_the_heat": 0.49}, "frequency_below_which_heat_is_carried_cm-1": {"50%": 28, "90%": 85}, "percent_of_heat_by_frequency_cm-1": {"0 to 20": 23, "20 to 40": 40, "40 to 60": 19, "60 to 80": 6, "80 to 100": 6, "100 to 120": 3, "over 120": 3}, "percent_of_heat_by_branch": {"1": 26, "2": 30, "3": 24, "4": 2, "5": 2, "6": 5, "7 to 42": 13}, "modes_that_carry_the_most_heat": [{"branch": 3, "at": "q = (1/9, 1/9, 1/9)", "equivalent_wavevectors": 8, "frequency_cm-1": 26, "speed_km_per_s": 4.4, "lifetime_ps": 170, "percent_of_heat": 11.3}, {"branch": 2, "at": "q = (1/9, 1/9, 1/9)", "equivalent_wavevectors": 8, "frequency_cm-1": 11, "speed_km_per_s": 1.9, "lifetime_ps": 500, "percent_of_heat": 6.2}, {"branch": 1, "at": "q = (1/9, 1/9, 1/9)", "equivalent_wavevectors": 8, "frequency_cm-1": 11, "speed_km_per_s": 1.9, "lifetime_ps": 500, "percent_of_heat": 6.2}, {"branch": 2, "at": "q = (2/9, 0, 0)", "equivalent_wavevectors": 6, "frequency_cm-1": 16, "speed_km_per_s": 2.3, "lifetime_ps": 370, "percent_of_heat": 4.6}, {"branch": 1, "at": "q = (2/9, 0, 0)", "equivalent_wavevectors": 6, "frequency_cm-1": 16, "speed_km_per_s": 2.3, "lifetime_ps": 370, "percent_of_heat": 4.6}, {"branch": 3, "at": "q = (2/9, 0, 0)", "equivalent_wavevectors": 6, "frequency_cm-1": 27, "speed_km_per_s": 4.0, "lifetime_ps": 120, "percent_of_heat": 4.5}, {"branch": 3, "at": "q = (1/3, 1/9, 1/9)", "equivalent_wavevectors": 24, "frequency_cm-1": 46, "speed_km_per_s": 3.7, "lifetime_ps": 41, "percent_of_heat": 3.9}, {"branch": 3, "at": "q = (2/9, 2/9, 0)", "equivalent_wavevectors": 12, "frequency_cm-1": 40, "speed_km_per_s": 3.9, "lifetime_ps": 56, "percent_of_heat": 3.4}], "heat_capacity_weighted_anharmonic_linewidth_percent_of_frequency": 1.6, "cubic_forces_at_classical_thermal_displacements_percent_of_harmonic": 20, "four_phonon_percent_of_heat_carrying_phonons_scattering": 9, "tunnelling_percent_of_conductivity": 3}, "structure": {"origin_choice": 2, "cell": {"a": 11.061}, "sites": [["Lu", "16c", 0, 0, 0], ["Cd", "8b", 0.375, 0.375, 0.375], ["S", "32e", 0.2418, 0.2418, 0.2418]], "relaxed_in": "r²SCAN", "starting_structure": "a measured one from the Crystallography Open Database"}, "ground_state": {"method": "r²SCAN", "program": "dft", "energy_above_hull_meV_per_atom": 0, "magnetic_order": "none"}, "notes_on_the_results": {"notes": ["The conductivity would be 10% higher without four-phonon scattering, and unchanged in the relaxation-time approximation.", "Our own correction for the longest sound waves, which phono3py's mesh samples poorly, gives 17% of the conductivity.", "The grains' walls are taken to scatter every phonon. The conductivity in grains includes 0.14 W/(m K) of tunnelling, which was calculated again with the walls' scattering added to the modes' widths.", "By the fitted force constants, the lowest optical mode at Γ is 51 cm⁻¹, with 87% of its kinetic energy on Lu and 13% on S; and the lowest mode of the waves that double the cell, at L, is 37 cm⁻¹, moving the atoms mostly across the wavevector, with 69% of its kinetic energy on Lu, 19% on S and 12% on Cd. Under 40 cm⁻¹ the fit can be off by tens of cm⁻¹, and can hide a weak instability. A mode can be low because its atoms are heavy, so these shares needn't show which atom is held most loosely.", "A separate calculation of its harmonic spectrum, by frozen waves, found no imaginary mode at its own wavevectors.", "The remaining notes are on the crystal's structure and ground state.", "Learned potentials relaxed some other structures of this formula and put them higher, and DFT didn't calculate them, so one may still be lower."]}, "run_times": {"this_property": ["Drawing of randomly displaced supercells: 1 s on 4 vCPUs (AMD EPYC).", "r²SCAN single point, 48 runs: from 14 s (42 atoms, 9 k-points) to 48 s (70 atoms, 12 k-points) on 16 vCPUs (AMD EPYC), summing to 23 min.", "r²SCAN DFPT permittivity and Born charges with their ground state (14 atoms, 4×4×4 k-mesh, further k-points of its own for the field's response): 25 s on 16 vCPUs (AMD EPYC).", "phono3py and FourPhonon, phonon Boltzmann transport with three-phonon scattering and randomly sampled four-phonon processes, after a fit of force constants to given forces (14 atoms, 729 three-phonon q-points): 70 s on 16 vCPUs (AMD EPYC).", "Together these used 6.5 vCPU-hours."]}}